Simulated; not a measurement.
{"formula": "Co4Ni15Ir", "space_group": "P4/mmm", "property": "magnetic ground state among collinear orders", "method": {"name": "r²SCAN", "program": "dft", "known_error": "On metals of V to Ni other than oxides and halides in our tests, it told rightly whether a magnet has a net moment or is an antiferromagnet in 82 of 96, made strong magnets' net moments 14% too large on average, and gave moments to 13 of 22 that have no magnetic order. Its competing phases and elements may have used any of our builds. Put on one zero, their energies agreed within 0.13 meV per atom in nine of ten, but about one magnetic run in fifty ended in another state."}, "notes": ["The moments are spins alone, and a site's is that within a sphere whose radius is about 0.4 of its atom's shortest bond.", "A label such as Co1 counts that element's sites, in the structure's order.", "The values with spin–orbit coupling rest on a further run, with no atom moved and the spins started along c. All the others leave it out.", "Moments that are too large can reverse the polarisation's sign, as they do in iron.", "r²SCAN puts the magnetic metals Cr, Fe and Co too low in energy beside many of their compounds, so one that has been made can seem unstable, most of all where that element is among its competing phases.", "In our tests r²SCAN made most magnetic metals' net moments too large, a few by over half. A weak moment can be several times too large, and even a large one may not be real.", "The magnetic orders were compared without spin–orbit coupling, which is strong on Ir, and can change which is lowest."], "caution": "Some of these results are doubtful; see the notes after them.", "values": {"magnetic_order": "ferromagnetic", "kind_of_order_is_decided_in_this_method": true, "net_moment_μB_per_formula_unit": 19.81, "magnetisation_T": 1.06, "site_moments_μB": {"Co1": 2.04, "Co2": 2.07, "Ni1": 0.79, "Ni2": 0.84, "Ni3": 0.79, "Ni4": 0.69, "Ni5": 0.87, "Ni6": 0.85, "Ir": 0.7}, "spin_polarisation_at_fermi_level_percent": -75, "with_spin_orbit": {"sizes_of_spin_moments_μB": {"Co": 2.03, "Ni": {"from": 0.67, "to": 0.85}, "Ir": 0.68}, "net_spin_moment_μB_per_formula_unit": 19.33}, "without_it_on_the_same_k_points": {"sizes_of_spin_moments_μB": {"Co": 2.04, "Ni": {"from": 0.67, "to": 0.87}, "Ir": 0.71}, "net_spin_moment_μB_per_formula_unit": 19.5}, "list_of_orders": [{"order": "parallel spins", "energy_meV_per_magnetic_atom": 0}, {"order": "parallel spins with another filling of the orbitals", "energy_meV_per_magnetic_atom": 5.8}, {"order": "spins opposed in none of the Co1–Ni6 pairs at 2.45 Å, none of the Co1–Ni5 pairs at 2.45 Å, none of the Ni2–Ni4 pairs at 2.46 Å, none of the Co2–Ni6 pairs at 2.46 Å and all of the Ni5–Ni5 pairs at 3.67 Å (0.8 μB on only 93% of the Ni and no moment on Ir)", "energy_meV_per_magnetic_atom": 10.8}]}, "structure": {"cell": {"a": 3.556, "c": 17.154}, "sites": [["Co", "2g", 0, 0, 0.2053], ["Co", "2g", 0, 0, 0.4015], ["Ni", "1c", 0.5, 0.5, 0], ["Ni", "2e", 0, 0.5, 0.5], ["Ni", "2h", 0.5, 0.5, 0.2043], ["Ni", "2h", 0.5, 0.5, 0.4017], ["Ni", "4i", 0, 0.5, 0.1063], ["Ni", "4i", 0, 0.5, 0.3031], ["Ir", "1a", 0, 0, 0]], "relaxed_in": "r²SCAN", "starting_structure": "a calculated one from the Alexandria database"}, "ground_state": {"method": "r²SCAN", "program": "dft", "energy_above_hull_meV_per_atom": 30}, "notes_on_the_results": {"notes": ["By their coarse meshes of k-points, the list's energies can be several meV off.", "The polarisation is averaged over about 0.1 eV, and is negative since it favours the minority spin.", "This is the lowest state found from 52 collinear starts. The list's distances and energies, per Co or Ni atom, are from rougher runs with fewer k-points, on the structure relaxed from parallel spins. With the two compared states relaxed and with the full k-points, the best other state lies 11.4 meV per Co or Ni atom higher. The list leaves out further states, from +5.8 up."]}}